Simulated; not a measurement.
{"material": "amorphous SiO₂/largely crystalline HfO₂ with an oxide layer of 75% Li and 25% Pr", "family": "dipole layers between amorphous silica and largely crystalline hafnia", "design": {"dopant": "Pr", "codopant": "Li", "share": 75}, "added_cations_1e14_per_cm2": {"Li": 5.44, "Pr": 1.81}, "method": "Learned potentials made this structure. NEP89 quenched the two films, and PET-MAD relaxed them, and then, with every mass set to 25 u, melted the middle of the stack at 5000 K, held it at 3200 K for 4.5 ps, cooled it to 1400 K in 9 ps and then to 100 K, and relaxed it. r²SCAN in our DFT code at 500 eV (PAW, Γ point, dipole correction) then relaxed it for up to 12 steps, towards 0.12 eV/Å. Atoms tagged 0 stayed where the potentials put them, and those tagged 2 moved as one body. The undoped stacks' and crystalline oxides' values were calculated beforehand in our DFT code, with the same PAW files. A threshold shift is the vacuum step of a blank, which is the same stack with a layer of HfO₂, less this stack's. The learned potential is poor for open 4f shells, so it melted La in place of Pr, and only the DFT relaxation tells the two apart. There Pr is trivalent, with its 4f electrons held in the core, so their levels are left out of the gap.", "check_against_measurements": "This method missed its check: for six elements, differences between mean shifts were 0.32 V off, where 0.25 was allowed and predicting no change gives 0.44. That supports a large change's direction, and not its size. The other quantities are unchecked. No measured shift was compared for Li. No measured shift was compared for Pr.", "limits": "There is no silicon channel, gate metal or fixed charge, and the layer was put at the interface by hand. The potentials have no explicit long-range electrostatics. PET-MAD's energies favour large dipoles more than r²SCAN's do, so it probably exaggerates differences between layers. The slab's free faces can set its gap. The melt's height is fixed by an assumed volume for each oxide, which the added thickness mostly repeats.", "note": "This is one small glass. Its step scatters from glass to glass by 0.6 to 1.2 V, depending on the layer, so only the mean of many is a prediction. A state's shares are as our DFT code divides it among the atoms, and another division would give other shares.", "caution": "Some of these results are doubtful; see the notes after them.", "zero_of_the_shifts": "The blank only adds HfO₂ to HfO₂, which should shift nothing, yet its vacuum step lies 0.26 ± 0.05 V from that of the stack with no layer, for an unknown cause. So the zero of these shifts is unsure by about that much, and those from the blank were mostly more negative than the measured ones.", "threshold_shift_of_all_cells_V": {"mean": -0.906, "standard_error": 0.068, "cells": 128, "mean_from_the_stack_with_no_layer": -0.641}, "r2SCAN": {"vacuum_step_hafnia_less_silica_eV": -1.406, "slab_gap_eV": 3.397, "highest_filled_state_shares": {"O": 0.95, "Si": 0.02, "Hf": 0.01, "Li": 0.01, "Pr": 0.01}, "lowest_empty_state_shares": {"O": 0.42, "Si": 0.0, "Hf": 0.53, "Li": 0.02, "Pr": 0.03}, "threshold_shift_V": 0.379, "largest_force_left_eV_per_angstrom": 0.205, "dopants": {"Li": {"effective_coordination_number": 3.21, "oxygen_bond_angstrom": 1.969, "share_of_its_oxygens_on_Si": 0.65, "share_of_its_oxygens_on_Hf": 0.45}, "Pr": {"effective_coordination_number": 5.57, "oxygen_bond_angstrom": 2.418, "share_of_its_oxygens_on_Si": 0.33, "share_of_its_oxygens_on_Hf": 0.83}}, "Si_O_Si_bridges": 43, "oxygens_on_one_Si": 11, "O_O_bonds": 0}, "structure_from_the_learned_potentials": {"cell_angstrom": [10.5, 10.5, 28.0], "elements": "O Si O Si O O O O O O Si O Si O O O O Si O Si O O O Si O O Si O O O O Si Si Si O O Si O Si O O O O O O O Si Si Si O Si O Si Si O Si O O O O Si O Si Si O O O O O O Si O O Hf O O O O O O O Hf O O Hf O O Hf Hf Hf Hf O O O O O Hf O O O O O Hf O Hf Hf Hf O Hf O Hf Hf O O O Hf O Hf Hf O O O O Hf O O O O O O Hf O O Hf O O Hf O O Hf Hf O O O Li O Li Li O Li O Li Li O O O Pr Pr", "tags": "10001100010110110101101110011001111100011100111000100111100001000000010011211212221112221112221121211221212112211211211221221222211222112112221111111111111111", "positions_angstrom": [[1.304, 3.094, 10.535], [8.499, 0.38, 6.599], [6.005, 5.307, 8.191], [9.253, 5.872, 7.134], [8.344, 1.007, 11.117], [7.138, 3.616, 9.774], [2.183, 1.842, 8.379], [8.112, 10.235, 8.042], [0.698, 2.908, 6.459], [6.385, 9.121, 9.748], [9.8, 2.844, 7.306], [9.654, 5.455, 10.705], [0.978, 1.903, 9.58], [5.594, 0.103, 7.572], [4.255, 1.548, 14.485], [9.995, 10.176, 12.658], [1.512, 9.627, 8.048], [6.898, 8.504, 11.171], [10.091, 1.973, 8.643], [9.388, 6.902, 10.023], [4.531, 3.796, 10.132], [7.318, 10.379, 5.587], [6.422, 1.192, 9.69], [4.988, 3.694, 11.736], [7.391, 9.517, 12.372], [7.854, 5.862, 6.301], [1.434, 7.113, 6.284], [1.614, 8.942, 12.183], [2.791, 8.269, 9.997], [1.994, 0.681, 6.019], [9.397, 4.352, 7.672], [1.66, 7.747, 11.068], [0.999, 10.459, 12.033], [3.75, 3.074, 14.28], [0.309, 4.349, 12.763], [5.666, 7.682, 11.805], [5.011, 2.874, 6.384], [5.503, 6.865, 6.083], [4.252, 7.87, 6.091], [8.155, 7.577, 10.792], [4.097, 6.809, 13.858], [3.688, 3.364, 12.635], [9.069, 6.907, 8.397], [4.816, 9.271, 5.375], [0.231, 7.784, 10.276], [5.514, 5.146, 12.14], [7.408, 2.363, 10.854], [2.5, 8.381, 8.44], [2.096, 2.129, 6.775], [8.59, 2.023, 6.576], [5.406, 6.539, 12.935], [5.71, 4.23, 5.802], [5.738, 3.947, 9.067], [9.329, 4.588, 12.127], [8.571, 3.259, 11.697], [8.462, 0.25, 12.514], [2.28, 3.504, 14.727], [1.685, 7.072, 7.904], [0.053, 6.23, 6.166], [9.991, 10.393, 6.292], [1.025, 9.971, 6.518], [6.08, 2.518, 11.883], [6.66, 10.376, 8.754], [6.28, 5.552, 6.59], [3.852, 8.416, 7.558], [5.303, 1.534, 5.502], [3.381, 3.003, 6.35], [5.571, 2.79, 7.928], [1.128, 8.597, 5.689], [0.969, 0.525, 10.515], [5.718, 0.02, 5.949], [2.946, 6.941, 5.598], [10.013, 0.968, 16.472], [9.682, 1.31, 18.523], [6.291, 9.412, 20.805], [8.818, 4.02, 15.731], [1.484, 8.039, 18.035], [6.288, 4.165, 20.806], [6.36, 5.772, 16.762], [8.041, 3.839, 22.617], [8.04, 9.091, 22.618], [4.538, 5.28, 21.1], [5.78, 8.401, 17.617], [7.108, 0.586, 16.289], [9.326, 4.32, 17.711], [9.789, 9.413, 20.801], [1.047, 1.397, 22.565], [8.039, 0.028, 21.091], [8.462, 1.913, 15.671], [5.331, 7.608, 15.59], [8.492, 6.223, 14.969], [9.792, 1.439, 20.61], [4.541, 1.397, 22.564], [2.787, 4.166, 20.807], [8.426, 5.406, 13.166], [1.974, 6.354, 11.742], [4.541, 0.027, 21.092], [8.051, 7.926, 18.831], [1.038, 3.837, 22.625], [0.964, 0.309, 18.858], [6.503, 6.676, 14.139], [6.29, 6.69, 20.615], [2.789, 7.943, 22.196], [9.548, 6.215, 16.968], [2.789, 2.69, 22.192], [4.714, 4.55, 16.902], [9.79, 2.693, 22.193], [3.782, 6.69, 16.606], [1.026, 9.727, 16.968], [1.035, 9.09, 22.619], [1.04, 5.278, 21.099], [9.991, 7.331, 18.529], [8.21, 2.6, 17.788], [2.792, 1.443, 20.604], [8.065, 0.172, 18.974], [2.699, 6.356, 18.341], [4.535, 3.837, 22.62], [6.49, 6.705, 18.541], [2.99, 10.476, 14.678], [9.793, 4.162, 20.806], [8.033, 1.4, 22.562], [0.842, 5.684, 18.975], [1.046, 6.65, 22.568], [1.038, 0.029, 21.091], [8.039, 5.264, 18.99], [2.794, 6.693, 20.612], [2.788, 9.418, 20.81], [9.789, 6.689, 20.615], [8.041, 6.649, 22.57], [8.184, 1.13, 13.853], [7.605, 9.375, 17.297], [6.288, 1.44, 20.606], [4.541, 9.087, 22.618], [6.291, 7.941, 22.196], [4.853, 4.009, 15.017], [0.256, 3.048, 18.294], [9.79, 7.945, 22.194], [4.623, 5.717, 18.959], [7.578, 8.061, 15.777], [6.288, 2.692, 22.19], [8.042, 5.279, 21.097], [4.54, 6.646, 22.574], [4.642, 9.38, 14.958], [4.858, 2.873, 17.905], [1.1, 4.844, 10.929], [9.68, 9.043, 17.351], [6.48, 2.157, 18.672], [1.536, 2.848, 12.468], [1.889, 0.816, 13.071], [5.875, 0.431, 14.781], [2.54, 0.583, 16.548], [4.566, 1.542, 9.112], [0.101, 8.651, 13.926], [2.728, 4.543, 17.468], [1.47, 9.185, 15.127], [10.227, 6.919, 14.433], [1.729, 5.748, 14.03], [2.58, 2.319, 18.201]]}, "structure_after_r2SCAN": {"cell_angstrom": [10.5, 10.5, 28.0], "elements": "O Si O Si O O O O O O Si O Si O O O O Si O Si O O O Si O O Si O O O O Si Si Si O O Si O Si O O O O O O O Si Si Si O Si O Si Si O Si O O O O Si O Si Si O O O O O O Si O O Hf O O O O O O O Hf O O Hf O O Hf Hf Hf Hf O O O O O Hf O O O O O Hf O Hf Hf Hf O Hf O Hf Hf O O O Hf O Hf Hf O O O O Hf O O O O O O Hf O O Hf O O Hf O O Hf Hf O O O Li O Li Li O Li O Li Li O O O Pr Pr", "tags": "10001100010110110101101110011001111100011100111000100111100001000000010011211212221112221112221121211221212112211211211221221222211222112112221111111111111111", "positions_angstrom": [[1.313, 3.126, 10.496], [8.499, 0.38, 6.599], [6.005, 5.307, 8.191], [9.253, 5.872, 7.134], [8.279, 0.932, 11.056], [7.126, 3.614, 9.781], [2.183, 1.842, 8.379], [8.112, 10.235, 8.042], [0.698, 2.908, 6.459], [6.344, 9.096, 9.683], [9.8, 2.844, 7.306], [9.656, 5.448, 10.686], [0.969, 1.919, 9.565], [5.594, 0.103, 7.572], [4.004, 1.42, 14.387], [9.808, 10.092, 12.596], [1.512, 9.627, 8.048], [6.786, 8.438, 11.097], [10.091, 1.973, 8.643], [9.339, 6.897, 10.025], [4.498, 3.688, 10.083], [7.318, 10.379, 5.587], [6.395, 1.195, 9.676], [4.96, 3.624, 11.676], [7.223, 9.45, 12.313], [7.854, 5.862, 6.301], [1.434, 7.113, 6.284], [1.548, 9.039, 12.17], [2.736, 8.269, 10.008], [1.994, 0.681, 6.019], [9.397, 4.352, 7.672], [1.576, 7.82, 11.076], [0.802, 10.498, 12.018], [3.944, 3.012, 14.248], [0.273, 4.331, 12.78], [5.495, 7.638, 11.641], [5.011, 2.874, 6.384], [5.503, 6.865, 6.083], [4.252, 7.87, 6.091], [8.053, 7.5, 10.774], [3.919, 6.63, 13.666], [3.693, 3.317, 12.634], [9.069, 6.907, 8.397], [4.816, 9.271, 5.375], [0.135, 7.844, 10.304], [5.468, 5.105, 11.97], [7.397, 2.323, 10.815], [2.5, 8.381, 8.44], [2.096, 2.129, 6.775], [8.59, 2.023, 6.576], [5.26, 6.482, 12.754], [5.71, 4.23, 5.802], [5.738, 3.947, 9.067], [9.306, 4.536, 12.078], [8.642, 3.164, 11.607], [8.283, 0.19, 12.462], [2.702, 3.8, 14.975], [1.685, 7.072, 7.904], [0.053, 6.23, 6.166], [9.991, 10.393, 6.292], [1.025, 9.971, 6.518], [6.087, 2.493, 11.875], [6.66, 10.376, 8.754], [6.28, 5.552, 6.59], [3.852, 8.416, 7.558], [5.303, 1.534, 5.502], [3.381, 3.003, 6.35], [5.571, 2.79, 7.928], [1.128, 8.597, 5.689], [0.867, 0.553, 10.501], [5.718, 0.02, 5.949], [2.946, 6.941, 5.598], [9.426, 1.168, 16.296], [8.981, 1.392, 18.329], [5.555, 9.564, 20.624], [8.406, 4.178, 15.625], [0.81, 8.16, 17.827], [5.552, 4.317, 20.626], [5.593, 5.842, 16.594], [7.305, 3.991, 22.437], [7.305, 9.242, 22.438], [3.803, 5.431, 20.919], [5.094, 8.437, 17.408], [6.55, 0.676, 16.096], [8.749, 4.466, 17.647], [9.053, 9.565, 20.621], [0.311, 1.549, 22.384], [7.303, 0.18, 20.911], [7.834, 2.08, 15.493], [4.914, 7.543, 15.394], [8.197, 6.204, 14.812], [9.057, 1.59, 20.43], [3.805, 1.549, 22.384], [2.051, 4.318, 20.626], [8.296, 5.32, 13.039], [1.845, 6.428, 11.77], [3.805, 0.179, 20.912], [7.347, 8.025, 18.662], [0.302, 3.989, 22.444], [0.294, 0.428, 18.714], [6.304, 6.681, 13.97], [5.554, 6.841, 20.435], [2.053, 8.095, 22.016], [8.881, 6.376, 16.863], [2.053, 2.842, 22.011], [3.985, 4.533, 16.588], [9.054, 2.844, 22.012], [3.054, 6.66, 16.258], [0.391, 9.884, 16.819], [0.299, 9.242, 22.438], [0.304, 5.429, 20.919], [9.313, 7.522, 18.388], [7.591, 2.753, 17.597], [2.056, 1.595, 20.424], [7.311, 0.331, 18.807], [2.009, 6.434, 18.075], [3.8, 3.989, 22.44], [5.781, 6.765, 18.367], [2.572, 10.509, 14.674], [9.057, 4.314, 20.625], [7.297, 1.552, 22.382], [0.098, 5.813, 18.79], [0.31, 6.801, 22.388], [0.302, 0.181, 20.911], [7.323, 5.366, 18.818], [2.058, 6.845, 20.432], [2.052, 9.569, 20.629], [9.053, 6.841, 20.434], [7.306, 6.801, 22.39], [7.917, 1.094, 13.746], [6.903, 9.467, 17.164], [5.552, 1.591, 20.426], [3.805, 9.238, 22.438], [5.555, 8.093, 22.016], [5.205, 3.662, 15.016], [-0.398, 3.123, 18.25], [9.054, 8.097, 22.014], [3.884, 5.85, 18.757], [7.0, 8.151, 15.673], [5.552, 2.844, 22.009], [7.306, 5.431, 20.917], [3.804, 6.798, 22.394], [4.134, 9.29, 14.779], [4.147, 3.011, 17.782], [1.098, 4.882, 10.904], [9.012, 9.288, 17.274], [5.807, 2.246, 18.439], [1.448, 2.829, 12.347], [1.566, 0.946, 13.076], [5.494, 0.226, 14.54], [2.012, 0.674, 16.492], [4.536, 1.574, 9.102], [-0.256, 8.625, 13.832], [1.966, 4.613, 17.326], [0.971, 9.301, 15.03], [9.975, 6.907, 14.397], [1.567, 5.861, 14.041], [1.881, 2.422, 18.109]]}, "notes_on_the_results": {"known_limit": "Where our DFT code holds a lanthanide's 4f shell in the core, it uses pslibrary's PAW files with an added f projector. That projector was set by agreement with VASP, so a repeat in VASP isn't wholly independent. "}, "run_times": ["melt and quench of 2 cells with the learned potential PET-MAD, 64 runs (158 atoms): 2,025 to 6,160 s each on 4 vCPUs (AMD EPYC, Intel Xeon).", "r²SCAN relaxation in our DFT code, 128 runs (158 atoms): 114 to 981 s each on 16 vCPUs (AMD EPYC, Intel Xeon).", "HSE06 single point in our DFT code, 4 runs (158 atoms): 711 to 928 s each on 16 vCPUs (Intel Xeon)."]}